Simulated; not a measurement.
{"formula": "Rb2CeNpS4", "space_group": "P2/m", "property": "relaxed structure and formation energy", "method": {"name": "r²SCAN+rVV10", "program": "dft", "known_error": "On compounds of Pa to Cm in our tests, with or without rVV10, it missed over 50 measured formation enthalpies by 0.07 to 0.08 eV per atom and 147 volumes by 2.2% on average."}, "notes": ["A learned potential took the relaxation's first steps, and DFT finished it. No distortion of lower symmetry was looked for, except any that an order of spins or orbitals brings, so the crystal may be unstable against one.", "The hull is built from a list of measured and predicted phases of these elements, in the same method. Most of those were relaxed by a learned potential and then loosely by DFT, which in a few left the potential's cell as it was.", "In our tests the cohesive energies of Th to Cm missed by up to 1 eV per atom.", "A label such as Rb1 counts that element's sites, in the structure's order.", "The formation energy is relative to bcc Rb, fcc Ce, α-Np and orthorhombic S₈.", "Our list of phases has no other structure of this formula, so none was compared.", "r²SCAN leaves the 4f electron of trivalent Ce at the Fermi level, which can make an insulator a metal. A partly filled 4f shell has several states in r²SCAN, and a calculation can end in one that is up to 0.1 eV per atom above the lowest.", "A partly filled 5f shell has several states in r²SCAN, and a calculation can end in one that is up to 0.1 eV per atom above the lowest, with another gap and another ranking of the magnetic orders.", "The moments on neptunium are the spins alone, without the orbital moment, which opposes the spin and is usually as large or larger. The real moments on neptunium, and their order, may be quite different, or they may vanish.", "Neptunium has no stable isotope, so this crystal is radioactive.", "r²SCAN+rVV10 can choose the wrong magnetic order, or give one to a crystal that really has none.", "The moment on Ce is the spin alone, without the orbital moment, which opposes the spin and is usually larger."], "values": {"formation_energy_eV_per_atom": -2.027, "energy_above_hull_meV_per_atom": 0, "cohesive_energy_eV_per_atom": 4.93, "band_gap_eV": 0.78, "gap_is_direct": true, "least_direct_gap_eV": 0.78, "density_g_per_cm3": 4.82, "volume_Å3_per_atom": 29.12, "magnetic_order": "antiferromagnetic", "kind_of_order_is_decided_in_this_method": true, "net_moment_μB_per_formula_unit": 0.0, "dimensions_of_bonding": 3, "is_polar": false, "nearest_neighbours_Å": {"Np–S": 2.84, "Ce–S": 2.87, "Rb–S": 3.33}, "neighbours": {"Rb1": "6 S (2 at 3.35 and 4 at 3.36 Å) [RbS₆ octahedron, angles 78 to 102°]", "Rb2": "6 S at 3.33 Å [RbS₆ octahedron, angles 78 to 102°]", "Ce": "6 S at 2.87 Å [CeS₆ octahedron, angles 85 to 95°]", "Np": "6 S at 2.84 Å [NpS₆ octahedron, angles 84 to 96°]", "S1": "1 Np at 2.84 Å, 2 Ce at 2.87 Å and 3 Rb (2 at 3.33 and 1 at 3.35 Å)", "S2": "2 Np at 2.84 Å, 1 Ce at 2.87 Å and 3 Rb (1 at 3.33 and 2 at 3.36 Å)"}, "lowest_mixture_of_other_formulas": [{"formula": "RbCeS2", "space_group": "R-3m", "share_of_atoms": 0.5, "formation_energy_eV_per_atom": -2.128, "structure_is_from": "the Materials Project"}, {"formula": "RbNpS2", "space_group": "R-3m", "share_of_atoms": 0.5, "formation_energy_eV_per_atom": -1.922, "structure_is_from": "Alexandria"}], "energy_above_that_mixture_meV_per_atom": -2}, "structure": {"cell": {"a": 7.289, "b": 4.211, "c": 7.969, "beta": 107.73}, "sites": [["Rb", "1a", 0, 0, 0], ["Rb", "1e", 0.5, 0.5, 0], ["Ce", "1f", 0, 0.5, 0.5], ["Np", "1g", 0.5, 0, 0.5], ["S", "2m", 0.2362, 0, 0.6988], ["S", "2n", 0.271, 0.5, 0.3032]], "relaxed_in": "r²SCAN+rVV10", "before_relaxation": {"source": "a calculated one from the Alexandria database", "space_group": "P2/m", "cell": {"a": 7.238, "b": 4.179, "c": 8.054, "beta": 107.48}, "sites": [["Rb", "1a", 0, 0, 0], ["Rb", "1e", 0.5, 0.5, 0], ["Ce", "1f", 0, 0.5, 0.5], ["Np", "1g", 0.5, 0, 0.5], ["S", "2m", 0.2355, 0, 0.695], ["S", "2n", 0.2744, 0.5, 0.3087]]}}, "notes_on_the_results": {"notes": ["Through its 6 S, Ce shares edges with 2 Ce and 4 Np. Through its 6 S, Np shares edges with 4 Ce and 2 Np. That count leaves out Rb.", "Its gap is called direct or indirect in the zone of the magnetic cell, which is twice as large as the crystal's primitive cell and folds its bands. r²SCAN puts the filled 5f levels of neptunium too high and the empty ones too low, so the real gap may be much wider than r²SCAN's.", "Its bands and formation energy have no values with spin–orbit coupling, since the run with it ended with other moments than the run without, which may or may not be the coupling's doing. In r²SCAN+rVV10 their gaps are 0.71 eV with it and 0.78 eV without it, on their own k-mesh."]}, "run_times": {"relaxation_and_ground_state": ["The learned potential PET-OMat, first guess at the structure, which DFT may not use (8 atoms): 8 s on 4 vCPUs (AMD EPYC).", "r²SCAN+rVV10 single point, 5 runs (8 atoms, spin-polarised): from 2.8 min to 9.5 min (both of those: 80 k-points, light settings) on 4 vCPUs (Intel Xeon), summing to 25 min.", "r²SCAN+rVV10 single point, 8 runs (spin-polarised): from 30 s (16 atoms, 40 k-points, light settings) to 10 min (16 atoms, 96 k-points) on 16 vCPUs (AMD EPYC), summing to 21 min.", "r²SCAN+rVV10 relaxation, with its SCF unconverged, 3 runs (spin-polarised): from 71 s (8 atoms, 168 k-points) to 3.1 min (16 atoms, 96 k-points) on 16 vCPUs, summing to 5.9 min.", "r²SCAN+rVV10 relaxation, 2 runs (8 atoms, spin-polarised): 3.7 min (80 k-points, 7 steps) and 6.0 min (168 k-points, 4 steps) on 16 vCPUs.", "r²SCAN+rVV10 relaxation (16 atoms, 96 k-points, spin-polarised, 4 steps): 14 min on 32 vCPUs (Intel Xeon).", "r²SCAN+rVV10 single point with band energies, 3 runs (16 atoms, spin-polarised): from 4.7 min (36 k-points, bands at 13 k-points) to 22 min (96 k-points, bands at 190 k-points) on 16 vCPUs, summing to 33 min.", "r²SCAN+rVV10+SOC single point with band energies (16 atoms, 36 k-points, bands at 13 k-points): 22 min on 16 vCPUs (AMD EPYC).", "Together these used 33 vCPU-hours."]}}